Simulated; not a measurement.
{"formula": "U2W2C3", "space_group": "C2/m", "property": "Bader charges", "method": {"name": "r²SCAN, with Bader's analysis of the density", "program": "our DFT code", "known_error": "In our tests on over 100 crystals, our DFT code's and VASP's mean charges of an element differed by 0.01 e in the median, and by about 0.3 e at most, in perchlorates, where our DFT code's match a calculation with all the electrons."}, "notes": ["A Bader charge is not an oxidation state: in a salt it's usually smaller, and in an alloy it also counts how the atoms share the space.", "Our own script averages the atoms' charges, and gives any maximum of the density on a bond between two like atoms of a non-metal or metalloid to those atoms.", "Electrons between the atoms, as in an electride, count as an atom's unless the density has a maximum there.", "The values leave out spin–orbit coupling.", "The remaining notes are on the crystal's structure and ground state.", "A partly filled 5f shell has several states in r²SCAN, and a calculation can end in one that is up to 0.1 eV per atom above the lowest, with another gap and another ranking of the magnetic orders. In our tests, r²SCAN's volumes for metals with moments on uranium ran from 4% too small to 7% too large. In our tests against measurement, r²SCAN bound uranium's carbides too weakly, by 0.05 to 0.3 eV per atom, and most where they have least carbon.", "DFT can miss strong correlation in the 5f bands of uranium, so the real states at the Fermi level may be quite different.", "r²SCAN can give a metal moments that are too large, or that the real one lacks, and can choose the wrong order."], "caution": "The crystal's structure or ground state is in some doubt; see the notes after the results.", "structure": {"cell": {"a": 11.402, "b": 3.228, "c": 5.637, "beta": 104.27}, "sites": [["U", "4i", 0.397, 0, 0.663], ["W", "4i", 0.1553, 0, 0.8777], ["C", "2a", 0, 0, 0], ["C", "4i", 0.2567, 0, 0.2588]], "relaxed_in": "r²SCAN", "starting_structure": "a calculated one from the Materials Project"}, "values": {"mean_charges_e": {"U": 1.56, "W": 0.92, "C": -1.65}, "mean_basin_volumes_Å3": {"U": 18.5, "W": 15.2, "C": 11.0}}, "ground_state": {"method": "r²SCAN", "program": "our DFT code", "energy_above_hull_meV_per_atom": 129, "magnetic_order": "antiferromagnetic"}, "notes_on_the_results": {"notes": ["The remaining notes are on the crystal's structure and ground state.", "The ground state's moments on uranium are the spins alone, without the orbital moments that spin–orbit coupling brings. The real moments on uranium, and their order, may be quite different, and in many such metals they vanish."]}, "run_times": {"this_property": ["Our DFT code, r²SCAN single point with Bader charges (14 atoms, 486 k-points, spin-polarised): 73 s on 16 vCPUs (AMD EPYC)."]}}